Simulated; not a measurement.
{"material": "A free film of brookite (Pbca) TiO2 with (001) faces, 6 layers of cations thick, at its crystal's own lattice, with 2 × (O replaced by NH) on each face of the cell", "series": ["A free film of brookite (Pbca) TiO2 with (001) faces, 6 layers of cations thick, at its crystal's own lattice, with both faces ended alike. What changes is the ending."], "method": "Plane-wave PAW DFT in VASP 6.6.1, with static nuclei and a 600 eV cutoff, on a neutral periodic film of Ti24O44N4H4 with 14 Å of vacuum and a dipole correction. It was cut from the crystal's r²SCAN+rVV10 structure (indexed on a cell of 9.167, 5.441 and 5.123 Å at 90.0°, 90.0° and 90.0°), with a face of 5.441 × 9.167 Å at 90.0°. Energies are on a 2×1 k-mesh that is shifted off Γ. Levels are on a 2×2 one with Γ, which can miss a band's edge, and so are HSE06's energies, as differences from r²SCAN+rVV10's. One-shot HSE06 is HSE06's energy and levels on r²SCAN+rVV10's orbitals, without self-consistency. There is no vibrational energy, substrate or electrode. The learned potential PET-MAD, with an electrostatic term of ours, relaxed 820 arrangements of a face on 2 cuts of the crystal, with the inside held, and then 61 whole films. With its steps, r²SCAN+rVV10 relaxed 9 structures, and this is the lowest that keeps the phase. The others ended +0.11, +0.24, +0.33, +0.39, +0.52, +0.74, +1.03 and +1.13 eV from it. No larger cell was searched, and no other phase unless the film fell into it. Every atom was free, with no symmetry. The other functionals' values are single points on that structure and on its crystal's. By our own marks, a film keeps its phase if at most a twentieth of its middle layers' bonds break, as few are new, and as vectors they lie within 0.35 Å of the crystal's on average. A bond that moves by over 1.2 Å counts as broken.", "known_errors": ["We have no measured energy for this sort of ending.", "The crystals' ionisation energies in HSE06, one-shot or self-consistent, against 9 from photoemission on oxides and GaN: 7% off on average (our mark is 10%), and 3 are too large in size; the changes between them are 71% off (mark 50%), and 24 of 27 go the right way. This missed our marks.", "A search with twice the effort, from another seed, found a lower form, by over 0.02 J/m², in 3 of 34 films with an ending or moved ions that keep their phase. The largest gain was 0.09 J/m², or 8% of their mean surface energy.", "The records give the forms so found, but a film with no such start may have missed as much.", "With hydrogen on the faces, the levels depend on which of several nearly tied arrangements is lowest. In 33 of our first 94 watered films with several forms, those within 0.1 eV of each other differed by over 0.5 eV in the vacuum's step, and by up to 1.9 eV, or 30% of an ionisation energy.", "In PBEsol, Quantum ESPRESSO's energies for each area differ from VASP's by 1.1% on average, in 82 of our bare films.", "On average over the 83 of our bare TiO2 films that had both, one-shot HSE06 differs from self-consistent HSE06 by 1.2% in the energy for each area, -0.04 eV (-0.4%) in the ionisation energy and +0.40 eV (+10.1%) in the gap.", "All these functionals put the anatase, brookite and α-PbO₂-type crystals under rutile, but calorimetry has the first two 27 and 7 meV per cation over it (Ranade et al., 2002), so comparisons of TiO2's phases are biased against rutile."], "thickness_at_the_crystal's_density_nm": 1.54, "r²SCAN+rVV10_phase": "Of the 72 bonds that its middle has as cut, it has broken 0, and it has made 0 new. As vectors they lie 0.07 Å from the crystal's. The coordination there is 5.8. So it keeps its phase.", "energies": {"about": "The film's energy over that of its crystal and the gases, for the area of its two faces, so it's their mean. The cell takes up 4 NH3 and gives off 4 H2O, as free molecules at 0 K.", "surface_energy_J_per_m2": {"r²SCAN+rVV10": 1.953, "r²SCAN": 1.751, "PBEsol": 1.583, "LDA": 1.826, "one-shot HSE06": 1.584, "spread_as_percent_of_the_main_value": 19}, "the_compound's_usual_phase": "rutile (P4₂/mnm)", "the_film's_energy_over_that_phase's_crystal_and_the_gases_meV_per_cation": {"r²SCAN+rVV10": 491.0, "r²SCAN": 425.5, "PBEsol": 368.8, "LDA": 442.1, "one-shot HSE06": 368.3}, "its_own_crystal's_part_of_that_meV_per_cation": {"r²SCAN+rVV10": -15.8, "r²SCAN": -28.7, "PBEsol": -41.9, "LDA": -31.7, "one-shot HSE06": -42.7}, "coverage": "4.01 × (O replaced by NH) per nm²", "energy_of_the_change_from_the_bare_film_eV": {"for": "each (O replaced by NH)", "r²SCAN+rVV10": 0.995, "r²SCAN": 1.121, "PBEsol": 1.048, "LDA": 0.95, "one-shot HSE06": 1.235, "methods_agree_on_the_sign": "yes"}}, "r²SCAN+rVV10_stress": {"about": "The film's stress beyond its crystal's, as the mean of its two faces. It's positive where a face would shrink, and x is along the cell's first axis.", "surface_stress_N_per_m": {"xx": 1.8, "yy": 1.46, "xy": 0.11}}, "levels_eV": {"the_top's_vacuum_over_the_bottom's": {"r²SCAN+rVV10": -0.01, "r²SCAN": -0.01, "PBEsol": -0.01, "LDA": -0.01}, "about_the_edges": "Against the vacuum beside each face. The film's own edges are its last filled and first empty levels, wherever in the film they lie. The crystal's edges are those of the bulk, placed by the mean potential at the middle layers' cations, so they leave out surface states and confinement.", "the_film's_own_edges": {"r²SCAN+rVV10": {"top": {"ionisation_energy": 6.08, "electron_affinity": 3.79}, "bottom": {"ionisation_energy": 6.09, "electron_affinity": 3.8}, "gap": 2.29}, "one-shot HSE06": {"top": {"ionisation_energy": 6.57, "electron_affinity": 2.96}, "bottom": {"ionisation_energy": 6.58, "electron_affinity": 2.97}, "gap": 3.62}}, "the_crystal's_edges": {"r²SCAN+rVV10": {"top": {"ionisation_energy": 6.54, "electron_affinity": 3.82}, "bottom": {"ionisation_energy": 6.55, "electron_affinity": 3.83}, "gap": 2.72}, "one-shot HSE06": {"top": {"ionisation_energy": 7.23, "electron_affinity": 2.99}, "bottom": {"ionisation_energy": 7.24, "electron_affinity": 3.0}, "gap": 4.24}}, "change_in_the_crystal's_ionisation_energy_from_the_bare_film_as_the_faces'_mean": {"r²SCAN+rVV10": -2.28, "one-shot HSE06": -2.29, "methods_agree_on_the_sign": "yes"}}, "r²SCAN+rVV10_structure": {"about": "Coordinations are Hoppe's effective ones, with their weighted bond lengths. An anion's charge is Bader's, with its hydrogens'. A face's anions are those down to 1.2 Å under its outer layer of cations. As cut, each layer has cations at more than one height, and the spacings are between the layers' mean heights, not between single planes.", "space_group_within_0.05_A": "P-1", "its_cut_leaves_two_like_faces": true, "the_crystal": {"coordination": 5.8, "bond_A": 1.943, "bader_charge_e": 2.35, "anions": ["16 O on 3 cations at 1.96 Å, -1.18 e"]}, "layers_of_cations_from_the_top": {"coordination": [4.3, 5.7, 5.8, 5.8, 5.7, 4.3], "bond_A": [1.89, 1.95, 1.943, 1.943, 1.95, 1.89], "bader_charge_e": [2.25, 2.31, 2.35, 2.35, 2.31, 2.25]}, "spacings_between_them_A": [2.459, 2.601, 2.55, 2.601, 2.459], "their_changes_from_the_crystal's_percent": [-4.0, 1.5, -0.5, 1.5, -4.0], "each_face's_anions_and_any_foreign_ones_inside": {"top": ["1 N on 3 cations at 1.89 Å, -1.35 e", "1 NH2 on 2 cations at 2.16 Å, -0.53 e", "3 O on 2 cations at 1.86 Å, -1.14 e", "3 O on 3 cations at 1.98 Å, -1.19 e"], "bottom": ["1 N on 3 cations at 1.89 Å, -1.35 e", "1 NH2 on 2 cations at 2.16 Å, -0.53 e", "3 O on 2 cations at 1.86 Å, -1.14 e", "3 O on 3 cations at 1.98 Å, -1.19 e"]}, "cell_A": [[5.441, 0.0, 0.0], [0.0, 9.167, 0.0], [0.0, 0.0, 31.6]], "fractional_positions": {"H": "0.2743 0.7276 0.7793; 0.4602 0.8573 0.7625; 0.5393 0.1431 0.2375; 0.7252 0.2728 0.2207", "N": "0.3364 0.7806 0.7531; 0.5850 0.7194 0.6668; 0.4145 0.2811 0.3332; 0.6631 0.2198 0.2470", "O": "0.8410 0.7355 0.7452; 0.3381 0.4797 0.7206; 0.8368 0.0290 0.7205; 0.8423 0.5023 0.6940; 0.3454 0.9924 0.6930; 0.0822 0.7777 0.6668; 0.4059 0.2731 0.6583; 0.9060 0.2281 0.6575; 0.1626 0.4981 0.6347; 0.6586 0.0041 0.6342; 0.1535 0.9935 0.6097; 0.6579 0.5032 0.6089; 0.8820 0.7306 0.5867; 0.3830 0.7702 0.5866; 0.6132 0.2275 0.5763; 0.1143 0.2722 0.5760; 0.3467 0.4902 0.5522; 0.8483 0.0099 0.5519; 0.3482 0.9913 0.5293; 0.8475 0.5099 0.5291; 0.1061 0.7707 0.5055; 0.6046 0.7295 0.5052; 0.3950 0.2710 0.4948; 0.8935 0.2298 0.4945; 0.1520 0.4907 0.4709; 0.6514 0.0093 0.4707; 0.1512 0.9907 0.4481; 0.6527 0.5103 0.4478; 0.8851 0.7284 0.4240; 0.3863 0.7730 0.4237; 0.6166 0.2303 0.4134; 0.1176 0.2699 0.4133; 0.3416 0.4973 0.3911; 0.8461 0.0070 0.3903; 0.3410 0.9963 0.3658; 0.8370 0.5024 0.3654; 0.0936 0.7724 0.3425; 0.5937 0.7275 0.3417; 0.9173 0.2229 0.3332; 0.6542 0.0081 0.3070; 0.1573 0.4982 0.3060; 0.1628 0.9716 0.2795; 0.6615 0.5208 0.2794; 0.1586 0.2650 0.2548", "Ti": "0.0391 0.8635 0.7195; 0.5851 0.6276 0.7176; 0.1330 0.3947 0.6826; 0.6230 0.1096 0.6821; 0.3820 0.8685 0.6425; 0.8683 0.6294 0.6398; 0.9150 0.1356 0.6047; 0.4114 0.3642 0.6036; 0.0909 0.8697 0.5588; 0.5850 0.6337 0.5579; 0.6018 0.1248 0.5226; 0.0970 0.3743 0.5221; 0.9026 0.6263 0.4779; 0.3978 0.8757 0.4775; 0.4145 0.3669 0.4421; 0.9087 0.1308 0.4412; 0.5881 0.6363 0.3964; 0.0845 0.8649 0.3953; 0.1312 0.3711 0.3602; 0.6175 0.1321 0.3575; 0.3767 0.8909 0.3179; 0.8666 0.6058 0.3174; 0.4144 0.3729 0.2824; 0.9605 0.1370 0.2805"}}, "notes_on_the_results": {"doubts": ["The bare film that its change counts from lies on another cut of the crystal, so that change includes rearranging the film from one cut to the other."]}, "run_times": ["a crystal's r²SCAN+rVV10 relaxation in VASP, with steps from PET-MAD (24 atoms): 976 s on 16 vCPUs (Intel Xeon).", "a search of the faces with the learned potential PET-MAD, 7 runs (72 to 76 atoms): 166 to 376 s each on 16 vCPUs (AMD EPYC, Intel Xeon).", "a film's r²SCAN+rVV10 relaxation in VASP, with steps from PET-MAD, 14 runs (72 to 76 atoms): 826 to 2,284 s each on 16 vCPUs (AMD EPYC, Intel Xeon).", "relaxations with the learned potential PET-MAD, 5 runs (72 to 76 atoms): 18 to 34 s each on 8 vCPUs (AMD EPYC, Intel Xeon).", "a film's single points in VASP, in r²SCAN+rVV10, r²SCAN, PBEsol and the LDA, with Bader's charges by critic2, 2 runs (72 to 76 atoms): 2,739 to 2,976 s each on 16 vCPUs (AMD EPYC).", "a film's one-shot HSE06 single point in VASP, after one in r²SCAN+rVV10, 2 runs (72 to 76 atoms): 1,292 to 1,776 s each on 32 vCPUs (AMD EPYC, Intel Xeon).", "a crystal's single points in VASP, in r²SCAN+rVV10, r²SCAN, PBEsol and the LDA, with Bader's charges by critic2, 2 runs (6 to 24 atoms): 170 to 580 s each on 8 vCPUs (AMD EPYC).", "a crystal's one-shot HSE06 single point in VASP, after one in r²SCAN+rVV10, 2 runs (24 atoms): 318 to 511 s each on 16 vCPUs (AMD EPYC).", "a crystal's single points in VASP, in r²SCAN+rVV10, r²SCAN, PBEsol and the LDA, with Bader's charges by critic2 (24 atoms): 640 s on 16 vCPUs (AMD EPYC).", "a crystal's r²SCAN+rVV10 relaxation in VASP, with steps from PET-MAD (6 atoms): 218 s on 8 vCPUs (AMD EPYC).", "a crystal's one-shot HSE06 single point in VASP, after one in r²SCAN+rVV10 (6 atoms): 351 s on 8 vCPUs (AMD EPYC).", "a molecule's r²SCAN+rVV10 relaxation in VASP, and its single points in the other functionals, 2 runs (3 to 4 atoms): 344 to 457 s each on 16 vCPUs (AMD EPYC, Intel Xeon)."]}